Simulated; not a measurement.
{"formula": "Zn2PdF8", "space_group": "C2/m", "property": "band gap under pressure", "method": {"name": "r²SCAN, from cells of slightly less and more volume with the shape and atoms relaxed, at 0 K", "program": "dft", "known_error": "In our tests of r²SCAN on nine mostly stiff crystals without moments, the gap's dE/d ln V was on average 1.0 eV from the measured one and its dE/dP 7 meV per GPa, though a soft crystal's error per GPa can be many times that."}, "notes": ["The remaining notes are on the crystal's structure and ground state.", "In our tests on compounds of Rh, Ir, Pd, Pt or Au with oxygen or a halogen, the gap in r²SCAN was typically 30 to 50% narrower than HSE06's, which may itself be too wide."], "structure": {"cell": {"a": 9.19, "b": 6.773, "c": 4.188, "beta": 91.94}, "sites": [["Zn", "4i", 0.3791, 0, 0.2353], ["Pd", "2a", 0, 0, 0], ["F", "4i", 0.1687, 0, 0.2823], ["F", "4i", 0.4025, 0, 0.7369], ["F", "8j", 0.103, 0.2026, 0.7774]], "relaxed_in": "r²SCAN", "starting_structure": "a calculated one from the Alexandria database"}, "values": {"gap_slope_with_pressure_meV_per_GPa": 22.1, "gap_slope_with_log_volume_eV": -1.77, "least_direct_gap_slope_with_log_volume_eV": -2.08, "hydrostatic_bulk_modulus_GPa": 80.3}, "ground_state": {"method": "r²SCAN", "program": "dft", "energy_above_hull_meV_per_atom": 58, "band_gap_eV": 2.04, "magnetic_order": "none"}, "notes_on_the_results": {"notes": ["With 2% less and more volume (steps of 0.02 in ln V), and the shape and atoms relaxed, the pressure changes by +1.69 and −1.52 GPa, which is a bulk modulus of 80.3 GPa. Each 1% of volume changes a by 0.39%, b by 0.26% and c by 0.35%, and the angles too.", "The r²SCAN gap changes by +34 meV when squeezed and by −37 meV when stretched, so dE/d ln V is −1.77 eV and dE/dP is 22.1 meV per GPa.", "The least direct gap changes by +44 meV when squeezed and by −39 meV when stretched, so its dE/d ln V is −2.08 eV and its dE/dP is 25.9 meV per GPa."]}, "run_times": {"this_property": ["r²SCAN relaxation in a fixed cell, 9 runs (11 atoms, 288 k-points): from 8 s (1 step) to 16 s (4 steps) on 16 vCPUs (AMD EPYC), summing to 1.8 min.", "r²SCAN single point with band energies, 3 runs (11 atoms, bands at 80 k-points): from 10 s (80 k-points) to 13 s (72 k-points) on 4 vCPUs (AMD EPYC), summing to 36 s.", "Together these used 31 vCPU-minutes."]}}